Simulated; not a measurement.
{"formula": "CoPt12Zn3", "space_group": "P4/mmm", "property": "magnetic ground state among collinear orders", "method": {"name": "r²SCAN", "program": "dft", "known_error": "On metals of V to Ni other than oxides and halides in our tests, it told rightly whether a magnet has a net moment or is an antiferromagnet in 82 of 96, made strong magnets' net moments 14% too large on average, and gave moments to 13 of 22 that have no magnetic order. Its competing phases and elements may have used any of our builds. Put on one zero, their energies agreed within 0.13 meV per atom in nine of ten, but about one magnetic run in fifty ended in another state."}, "notes": ["The moments are spins alone, and a site's is that within a sphere whose radius is about 0.4 of its atom's shortest bond.", "The values with spin–orbit coupling rest on a further run, with no atom moved and the spins started along c. All the others leave it out.", "Plain r²SCAN's moments in the antiferromagnetic metals that we tested were about right where the measured ones are large, but 1 to 2 μB too high where those are about 2 μB or less. Plain r²SCAN also gives moments, small or large, to many metals that have no magnetic order."], "caution": "Some of these results are doubtful; see the notes after them.", "values": {"magnetic_order": "antiferromagnetic", "kind_of_order_is_decided_in_this_method": true, "net_moment_μB_per_formula_unit": 0.0, "site_moments_μB": {"Co": [2.34, -2.34]}, "with_spin_orbit": {"sizes_of_spin_moments_μB": {"Co": 2.33}}, "without_it_on_the_same_k_points": {"sizes_of_spin_moments_μB": {"Co": 2.35}}, "list_of_orders": [{"order": "the ground state's order (spins opposed in all of the Co–Co pairs at 3.89 Å and all at 15.57 Å)", "energy_meV_per_magnetic_atom": -10.8}, {"order": "spins opposed in none of the Co–Co pairs at 3.89 Å and all at 15.57 Å", "energy_meV_per_magnetic_atom": -3.7}, {"order": "spins opposed in half of the Co–Co pairs at 3.89 Å and all at 15.57 Å", "energy_meV_per_magnetic_atom": -3.1}, {"order": "spins opposed in half of the Co–Co pairs at 3.89 Å and none at 15.57 Å", "energy_meV_per_magnetic_atom": -1.4}, {"order": "parallel spins", "energy_meV_per_magnetic_atom": 0}]}, "structure": {"cell": {"a": 3.885, "c": 15.571}, "sites": [["Co", "1a", 0, 0, 0], ["Pt", "1c", 0.5, 0.5, 0], ["Pt", "1d", 0.5, 0.5, 0.5], ["Pt", "2h", 0.5, 0.5, 0.2486], ["Pt", "4i", 0, 0.5, 0.1229], ["Pt", "4i", 0, 0.5, 0.3744], ["Zn", "1b", 0, 0, 0.5], ["Zn", "2g", 0, 0, 0.2499]], "relaxed_in": "r²SCAN", "starting_structure": "a calculated one from the Alexandria database"}, "ground_state": {"method": "r²SCAN", "program": "dft", "energy_above_hull_meV_per_atom": 0}, "notes_on_the_results": {"notes": ["By their coarse meshes of k-points, the list's energies can be several meV off.", "Spins are opposed in all of the Co–Co pairs at 3.89 Å and in none at 5.49 Å. The spins form alternating (111) layers, 2.7 Å apart.", "This is the lowest state found from seven collinear starts. The list's distances and energies, per Co, are from rougher runs with fewer k-points, on the structure relaxed from parallel spins. With the full k-points, and relaxed only where that promised a gain, this state lies 27 meV per Co below parallel spins. Relaxing this order promised next to no gain, so its structure is the one to which the parallel start relaxed. The list leaves out further states, from +0.8 up."]}}